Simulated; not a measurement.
{"formula": "Ba2Zn3Ga5", "space_group": "P-4m2", "property": "Bader charges", "method": {"name": "r²SCAN, with Bader's analysis of the density", "program": "our DFT code", "known_error": "In our tests on over 100 crystals, our DFT code's and VASP's mean charges of an element differed by 0.01 e in the median, and by about 0.3 e at most, in perchlorates, where our DFT code's match a calculation with all the electrons."}, "notes": ["Sites are numbered by element in the order of the structure's list, and are given only where an element's atoms differ by 0.05 e or more.", "A Bader charge is not an oxidation state: in a salt it's usually smaller, and in an alloy it also counts how the atoms share the space.", "Our own script averages the atoms' charges, and gives any maximum of the density on a bond between two like atoms of a non-metal or metalloid to those atoms.", "Electrons between the atoms, as in an electride, count as an atom's unless the density has a maximum there."], "structure": {"cell": {"a": 4.489, "c": 10.935}, "sites": [["Ba", "2g", 0, 0.5, 0.251], ["Zn", "1a", 0, 0, 0], ["Zn", "2g", 0, 0.5, 0.876], ["Ga", "1b", 0.5, 0.5, 0], ["Ga", "1c", 0.5, 0.5, 0.5], ["Ga", "1d", 0, 0, 0.5], ["Ga", "2g", 0, 0.5, 0.6335]], "relaxed_in": "r²SCAN", "starting_structure": "a calculated one from the Alexandria database"}, "values": {"mean_charges_e": {"Ba": 1.2, "Zn": -0.27, "Ga": -0.32}, "charges_of_unlike_sites_e": {"Zn1": -0.19, "Zn2": -0.31, "Ga1": -0.31, "Ga2": -0.23, "Ga3": -0.23, "Ga4": -0.42}, "mean_basin_volumes_Å3": {"Ba": 26.1, "Zn": 20.0, "Ga": 21.7}}, "ground_state": {"method": "r²SCAN", "program": "our DFT code", "energy_above_hull_meV_per_atom": 34, "magnetic_order": "none"}, "run_times": {"this_property": ["Our DFT code, r²SCAN single point with Bader charges (10 atoms, 384 k-points): 39 s on 4 vCPUs (AMD EPYC)."]}}